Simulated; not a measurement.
{"formula": "VPd3", "space_group": "Pm-3m", "property": "surface energy and work function", "of": {"face": "(1 1 0)", "terminations": ["VPd, with 2 Pd at 1.37 Å beneath it as cut", "2 Pd, with VPd at 1.37 Å beneath it as cut"]}, "method": {"name": "r²SCAN on a slab", "program": "dft", "known_error": "In our r²SCAN tests on four faces of Fe and Ni, work functions were 0.25 to 1.0 eV too low, and Fe's mean surface energy matched measurement; other magnets' are untested."}, "notes": ["The slab was started in the crystal's magnetic order, and no other was tried at the face.", "The surface stress is rough: in our test on one face of a metal, it went from 0.8 to 1.9 N/m with the mesh and the thickness.", "The moments are sizes, for each element's outermost atoms, however deep those lie. Each is within a sphere whose radius is about 0.4 of its atom's shortest bond, so a change in that bond at the face changes the value by that alone.", "The cut breaks 28.2 Pd–Pd (2.74 Å) and 28.2 V–Pd (2.74 Å) bonds per nm², for the two new faces together.", "The slab's two sides differ, so its energy and stress are their means, and any pair of numbers is in the order of the terminations.", "The slab is bare and stoichiometric. A learned potential (PET-OMat) chose its cut and starting positions, from which r²SCAN relaxed it, with its middle held. A reconstruction may have been missed, and no other thickness was tried.", "The remaining notes are on the crystal's structure and ground state.", "r²SCAN can give a metal moments that are too large, or that the real one lacks, and can choose the wrong order."], "caution": "Some of these results are doubtful; see the notes after them.", "structure": {"cell": {"a": 3.877}, "sites": [["V", "1a", 0, 0, 0], ["Pd", "3c", 0, 0.5, 0.5]], "relaxed_in": "r²SCAN", "starting_structure": "a calculated one from the Materials Project", "slab": {"atoms": 32, "thickness_A": 11.0, "surface_cell": {"a": 5.48, "b": 7.75, "gamma": 90.0}}}, "values": {"mean_surface_energy_J_per_m2": 1.89, "work_function_eV": [4.09, 4.52], "mean_tensile_surface_stress_averaged_over_directions_N_per_m": 1.4, "outer_atoms_move_out_from_slab_middle_A": [{"V": -0.2, "Pd": -0.06}, {"Pd": -0.05}], "moment_within_spheres_of_topmost_atoms_μB": [{"V": 2.08}, {"V": 1.79}], "their_moment_within_spheres_in_the_crystal_μB": [{"V": 1.86}, {"V": 1.86}]}, "ground_state": {"method": "r²SCAN", "program": "dft", "energy_above_hull_meV_per_atom": 0, "magnetic_order": "antiferromagnetic"}, "notes_on_the_results": {"notes": ["The crystal itself has a stress across the face that comes to 0.4 N/m, so the surface stress may be off by about as much.", "Another cut of this face gives 1.93 J/m²."]}, "run_times": {"this_property": ["The learned potential PET-OMat, first guess at the structure, which DFT may not use (8 atoms): 8 s on 4 vCPUs (AMD EPYC).", "The learned potential PET-OMat, screening and relaxations of candidate slabs, 3 runs (at most 96 atoms): from 22 s (1 face) to 66 s (8 faces) on 16 vCPUs (AMD EPYC), summing to 1.9 min.", "r²SCAN relaxation in a fixed cell, 4 runs (spin-polarised, cell with vacuum): from 48 s (24 atoms, 49 k-points, 4 steps) to 96 s (32 atoms, 35 k-points, 4 steps) on 16 vCPUs (AMD EPYC), summing to 4.7 min.", "r²SCAN single point, 4 runs (spin-polarised, cell with vacuum): from 57 s (24 atoms, 100 k-points) to 2.1 min (32 atoms, 70 k-points) on 16 vCPUs (AMD EPYC), summing to 5.7 min.", "r²SCAN single point, 3 runs (8 atoms, spin-polarised): from 1.7 min (1,500 k-points) to 2.8 min (1,680 k-points) on 4 vCPUs (AMD EPYC), summing to 6.3 min.", "Together these used 3.7 vCPU-hours.", "These runs were for 4 cuts of its faces together."]}}